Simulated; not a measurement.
{"formula": "CsBrF", "space_group": "I4/mmm", "property": "refractive index and optical absorption", "method": {"name": "r²SCAN+rVV10 by independent particles, moved to HSE06's gap, without excitons, local fields, phonons or spin–orbit coupling", "program": "dft", "known_error": "In our tests on 54 crystals with direct gaps over 1.2 eV, it missed the refractive index measured below the gap by 3% on average, while Abbe numbers were about a quarter too high, and absorption near the edge was often only half the measured."}, "notes": ["Local fields, which are strong in a molecule or a molecular ion, would lower the index most along its bonds, and can halve the birefringence.", "The onsets share the error of HSE06's gap. In our tests on 150 semiconductors to which it gave 1 to 4 eV, HSE06 missed the measured gap by 0.3 eV on average, and was up to about 1 eV too narrow in ionic ones.", "Coordinates of k are in the reciprocal axes of the conventional cell.", "The remaining notes are on the crystal's structure and ground state.", "The gap of a halide in r²SCAN+rVV10 is typically 25 to 35% too narrow, by our tests."], "caution": "Some of these results are doubtful; see the notes after them.", "structure": {"cell": {"a": 4.238, "c": 19.89}, "sites": [["Cs", "4e", 0, 0, 0.1697], ["Br", "4e", 0, 0, 0.44], ["F", "4e", 0, 0, 0.3158]], "relaxed_in": "r²SCAN+rVV10", "starting_structure": "a calculated one from the Materials Project"}, "values": {"refractive_index_at_long_wavelengths": 1.75, "electronic_permittivity": 3.13, "refractive_index_at_589_nm": 1.8, "refractive_index_at_589_nm_by_polarisation": {"across c": 1.58, "along c": 2.24}, "birefringence_at_long_wavelengths": 0.553, "birefringence_at_589_nm": 0.661, "abbe_number": 20, "onset_of_direct_absorption_at_1_per_μm_eV": 4.32, "onset_above_band_gap_eV": 0.47, "onset_of_direct_absorption_at_10_per_μm_eV": 4.67, "direct_absorption_at_589_nm_per_μm": 0, "efficiency_of_an_ideal_solar_cell_0.5_μm_thick_by_direct_absorption_percent": 0.0}, "ground_state": {"method": "r²SCAN+rVV10", "program": "dft", "energy_above_hull_meV_per_atom": 0, "magnetic_order": "none"}, "notes_on_the_results": {"notes": ["Every transition is moved up by 0.98 eV, which makes the least direct gap 3.93 eV, as in HSE06. The band gap in HSE06 is 3.85 eV, and without phonons nothing is absorbed between the two.", "The transition across r²SCAN+rVV10's least direct gap, at the zone-boundary point k = (0, 0, 1), is weak: its Kane energy 2|p|²/m is 0.03 eV, as a mean over polarisations (0.04 across c and 0.00 along c). That is summed over the 2 transitions within about 0.03 eV of the lowest. The first transition at that point whose mean Kane energy is 1 eV or more lies 0.74 eV higher.", "Direct absorption that is under 1 per μm, but can still matter in a thick piece, begins at the least direct gap of 3.93 eV.", "Some polarisation reaches 1 per μm at 4.12 eV, and each has done so by 5.18 eV. But they don't all reach it at once until 5.37 eV. By axis, it is first reached at 5.17 eV across c and 4.12 eV along c.", "Up to 11 eV, the mean ε₂, smoothed, has peaks of 17 at 4.9 eV, 2.9 at 8.4 eV and 2.9 at 10.1 eV.", "The mean indices, the absorption, its onsets and the efficiency are from n and k averaged over the three principal polarisations, whose permittivities are the eigenvalues of the complex tensor. The electronic permittivity is the mean of those eigenvalues in the static limit, and so needn't be the mean index squared.", "At photon energies where a polarisation has a negative ε₁ and an ε₂ under 0.05, it reflects light and hardly absorbs it, so its k counts as zero in the absorption, the onsets and the efficiency.", "Spin–orbit coupling, which is left out, narrows the band gap by 0.09 eV, and may move the onsets by as much."]}, "run_times": {"this_property": ["HSE06 single point with band energies (6 atoms, 64 k-points, bands at 2 k-points): 11 s on 16 vCPUs (AMD EPYC).", "r²SCAN+rVV10 single point with independent-particle optics, 2 runs (6 atoms, 100 k-points): 18 s (1 k-point for the optics, 14 empty bands) and 80 s (32 empty bands) on 4 vCPUs.", "Together these used 9.5 vCPU-minutes."]}}